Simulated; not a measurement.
{"material": "amorphous SiO₂/largely crystalline HfO₂ with an oxide layer of 50% B and 50% Ra", "family": "dipole layers between amorphous silica and largely crystalline hafnia", "design": {"dopant": "Ra", "codopant": "B", "share": 50}, "added_cations_1e14_per_cm2": {"B": 3.63, "Ra": 3.63}, "method": "Learned potentials made this structure. NEP89 quenched the two films, and PET-MAD relaxed them, and then, with every mass set to 25 u, melted the middle of the stack at 5000 K, held it at 3200 K for 4.5 ps, cooled it to 1400 K in 9 ps and then to 100 K, and relaxed it. r²SCAN at 500 eV (PAW, Γ point, dipole correction) then relaxed it for up to 12 steps, towards 0.12 eV/Å. Atoms tagged 0 stayed where the potentials put them, and those tagged 2 moved as one body. The undoped stacks' and crystalline oxides' values were calculated beforehand in the DFT code, with the same PAW files. A threshold shift is the vacuum step of a blank, which is the same stack with a layer of HfO₂, less this stack's.", "check_against_measurements": "This method missed its check: for six elements, differences between mean shifts were 0.32 V off, where 0.25 was allowed and predicting no change gives 0.44. That supports a large change's direction, and not its size. The other quantities are unchecked. No measured shift was compared for B. No measured shift was compared for Ra.", "limits": "There is no silicon channel, gate metal or fixed charge, and the layer was put at the interface by hand. The potentials have no explicit long-range electrostatics. PET-MAD's energies favour large dipoles more than r²SCAN's do, so it probably exaggerates differences between layers. The slab's free faces can set its gap. The melt's height is fixed by an assumed volume for each oxide, which the added thickness mostly repeats.", "note": "This is one small glass. Its step scatters from glass to glass by 0.6 to 1.2 V, depending on the layer, so only the mean of many is a prediction. A state's shares are as the DFT code divides it among the atoms, and another division would give other shares.", "zero_of_the_shifts": "The blank only adds HfO₂ to HfO₂, which should shift nothing, yet its vacuum step lies 0.26 ± 0.05 V from that of the stack with no layer, for an unknown cause. So the zero of these shifts is unsure by about that much, and those from the blank were mostly more negative than the measured ones.", "threshold_shift_of_all_cells_V": {"mean": -0.933, "standard_error": 0.08, "cells": 128, "mean_from_the_stack_with_no_layer": -0.669}, "r2SCAN": {"vacuum_step_hafnia_less_silica_eV": -1.028, "slab_gap_eV": 4.232, "highest_filled_state_shares": {"O": 0.91, "Si": 0.05, "Hf": 0.0, "Ra": 0.04, "B": 0.0}, "lowest_empty_state_shares": {"O": 0.4, "Si": 0.0, "Hf": 0.6, "Ra": 0.0, "B": 0.0}, "threshold_shift_V": -0.564, "largest_force_left_eV_per_angstrom": 0.117, "dopants": {"B": {"effective_coordination_number": 2.96, "oxygen_bond_angstrom": 1.364, "share_of_its_oxygens_on_Si": 0.5, "share_of_its_oxygens_on_Hf": 0.1}, "Ra": {"effective_coordination_number": 5.46, "oxygen_bond_angstrom": 2.757, "share_of_its_oxygens_on_Si": 0.26, "share_of_its_oxygens_on_Hf": 0.63}}, "Si_O_Si_bridges": 43, "oxygens_on_one_Si": 9, "O_O_bonds": 0}, "structure_from_the_learned_potentials": {"cell_angstrom": [10.5, 10.5, 29.0], "elements": "O O O Si O Si O Si O O O Si Si O Si O Si O O Si O O O Si Si O O O Si Si O Si O Si O Si O Si O Si O O Si O Si O O O O Si O O O O O O O O O O Si O Si O Si O O O O O Si O O O O O Hf O Hf Hf Hf Hf O O O O Hf O O Hf O O Hf O O Hf O O Hf O O O Hf O O O O Hf O Hf Hf O O O Hf O Hf O Hf O Hf O O Hf O O O O O O O O O O Hf Hf O Hf O Hf O O Hf O Ra B O O Ra Ra O B O B O O O O O Ra O B", "tags": "000101100101110000010110110111000110101010011011010010101100001101010001111121112211212122222212221121112121221222111212111222212112112122122112111111111111111111", "positions_angstrom": [[5.747, 2.725, 7.455], [1.735, 3.892, 5.486], [0.318, 4.396, 7.633], [6.61, 2.709, 8.821], [6.294, 5.914, 7.315], [5.981, 3.657, 11.498], [2.204, 4.824, 9.741], [0.259, 4.372, 6.005], [9.318, 0.576, 5.225], [10.145, 3.07, 12.074], [5.131, 6.697, 5.219], [6.832, 8.118, 10.351], [0.698, 5.106, 9.095], [2.434, 3.208, 11.595], [8.843, 1.992, 5.885], [10.344, 5.91, 5.602], [7.461, 5.685, 8.417], [9.013, 8.357, 5.864], [1.593, 8.544, 7.589], [7.871, 0.336, 10.14], [6.5, 4.325, 5.264], [5.522, 8.834, 9.663], [9.937, 9.857, 12.294], [5.953, 2.95, 5.866], [1.474, 8.118, 9.132], [6.664, 8.067, 11.906], [3.918, 0.04, 8.451], [9.966, 4.646, 10.087], [1.154, 2.447, 12.153], [4.188, 8.913, 8.81], [9.634, 3.344, 5.395], [9.035, 6.769, 6.066], [1.346, 0.962, 8.257], [3.04, 4.665, 11.175], [5.018, 1.401, 14.898], [6.416, 5.857, 5.686], [0.663, 9.163, 10.064], [2.049, 9.017, 6.106], [7.351, 1.254, 8.909], [10.226, 0.905, 8.288], [7.176, 6.637, 9.698], [4.352, 7.884, 7.558], [3.193, 3.701, 6.214], [0.699, 6.722, 9.07], [9.205, 4.302, 11.487], [0.735, 9.336, 5.249], [2.986, 8.254, 9.706], [5.752, 2.713, 10.192], [9.304, 1.963, 7.454], [5.093, 2.975, 14.49], [8.743, 6.346, 7.639], [9.842, 10.011, 7.561], [2.705, 5.738, 12.325], [4.4, 3.028, 5.301], [7.974, 9.245, 9.854], [3.531, 5.275, 6.695], [5.831, 3.095, 13.032], [4.687, 4.655, 11.224], [7.236, 1.981, 5.55], [2.794, 10.474, 6.214], [9.833, 9.723, 5.961], [7.792, 6.409, 5.111], [0.193, 10.346, 10.992], [1.223, 0.98, 11.452], [3.943, 6.858, 6.322], [9.67, 0.731, 9.896], [7.516, 4.09, 8.734], [1.425, 2.264, 13.76], [2.828, 7.73, 5.508], [3.059, 2.506, 7.337], [2.815, 0.906, 7.566], [7.468, 0.78, 11.572], [7.433, 7.837, 18.148], [2.523, 1.982, 15.79], [0.103, 2.525, 18.014], [9.291, 7.968, 20.215], [0.493, 5.56, 23.458], [5.821, 5.234, 19.954], [8.781, 9.312, 18.849], [9.149, 4.016, 18.219], [2.244, 8.225, 22.354], [7.492, 5.561, 23.458], [10.06, 4.836, 16.729], [9.335, 0.427, 19.854], [7.494, 6.813, 21.875], [5.686, 2.412, 20.167], [9.242, 8.224, 22.357], [4.175, 10.299, 18.738], [7.491, 4.089, 22.071], [5.74, 2.973, 22.361], [0.492, 9.34, 22.071], [9.241, 4.413, 23.886], [7.494, 0.309, 23.464], [7.49, 1.562, 21.883], [5.76, 7.848, 20.152], [0.493, 0.308, 23.465], [5.747, 9.662, 23.886], [2.242, 4.411, 23.888], [3.853, 1.548, 19.733], [7.406, 5.196, 17.92], [7.495, 9.342, 22.067], [6.972, 10.338, 18.983], [7.569, 1.611, 19.778], [3.515, 3.39, 14.167], [5.737, 1.605, 23.837], [1.757, 0.258, 19.242], [2.241, 6.853, 23.826], [0.652, 6.601, 19.806], [5.742, 6.856, 23.828], [3.991, 5.561, 23.457], [5.791, 3.939, 17.793], [3.989, 4.088, 22.068], [9.24, 9.66, 23.889], [9.244, 1.603, 23.837], [2.267, 8.989, 18.357], [4.28, 5.143, 17.982], [4.047, 0.645, 16.573], [2.24, 1.601, 23.839], [7.41, 6.414, 19.71], [5.74, 4.415, 23.882], [5.631, 8.903, 18.272], [7.558, 2.626, 18.045], [2.185, 8.055, 20.254], [2.24, 2.97, 22.363], [0.492, 6.812, 21.873], [3.993, 6.813, 21.873], [2.245, 9.659, 23.884], [3.927, 7.732, 18.21], [9.245, 6.854, 23.83], [9.176, 2.907, 20.218], [2.21, 5.435, 19.702], [0.492, 1.561, 21.881], [9.789, 9.489, 17.258], [0.946, 7.468, 18.008], [9.24, 2.973, 22.362], [4.052, 6.288, 19.71], [3.989, 1.562, 21.881], [5.745, 8.225, 22.354], [9.38, 5.525, 19.565], [3.995, 0.308, 23.464], [3.997, 9.341, 22.07], [5.444, 9.685, 16.447], [0.487, 1.675, 19.755], [0.492, 4.088, 22.071], [9.346, 7.154, 15.96], [9.406, 9.123, 13.332], [9.255, 5.549, 12.528], [5.673, 3.802, 15.755], [2.169, 4.919, 16.519], [10.448, 0.967, 15.829], [2.477, 9.923, 16.579], [9.925, 6.735, 12.58], [7.6, 4.016, 11.426], [2.533, 2.509, 14.559], [2.27, 2.672, 20.215], [9.271, 7.746, 13.231], [4.366, 2.247, 17.875], [0.691, 6.882, 12.122], [1.416, 6.245, 14.313], [6.401, 9.992, 13.502], [8.911, 9.703, 14.42], [1.631, 6.286, 13.002]]}, "structure_after_r2SCAN": {"cell_angstrom": [10.5, 10.5, 29.0], "elements": "O O O Si O Si O Si O O O Si Si O Si O Si O O Si O O O Si Si O O O Si Si O Si O Si O Si O Si O Si O O Si O Si O O O O Si O O O O O O O O O O Si O Si O Si O O O O O Si O O O O O Hf O Hf Hf Hf Hf O O O O Hf O O Hf O O Hf O O Hf O O Hf O O O Hf O O O O Hf O Hf Hf O O O Hf O Hf O Hf O Hf O O Hf O O O O O O O O O O Hf Hf O Hf O Hf O O Hf O Ra B O O Ra Ra O B O B O O O O O Ra O B", "tags": "000101100101110000010110110111000110101010011011010010101100001101010001111121112211212122222212221121112121221222111212111222212112112122122112111111111111111111", "positions_angstrom": [[5.747, 2.725, 7.455], [1.735, 3.892, 5.486], [0.318, 4.396, 7.633], [6.603, 2.712, 8.828], [6.294, 5.914, 7.315], [5.921, 3.707, 11.471], [2.168, 4.865, 9.677], [0.259, 4.372, 6.005], [9.318, 0.576, 5.225], [10.08, 3.084, 11.958], [5.131, 6.697, 5.219], [6.838, 8.114, 10.34], [0.654, 5.15, 9.076], [2.356, 3.323, 11.582], [8.843, 1.992, 5.885], [10.344, 5.91, 5.602], [7.461, 5.685, 8.417], [9.013, 8.357, 5.864], [1.593, 8.544, 7.589], [7.843, 0.33, 10.141], [6.5, 4.325, 5.264], [5.522, 8.834, 9.659], [9.958, 9.938, 12.295], [5.953, 2.95, 5.866], [1.46, 8.14, 9.138], [6.685, 8.018, 11.887], [3.918, 0.04, 8.451], [9.899, 4.713, 10.036], [1.095, 2.498, 12.094], [4.188, 8.913, 8.813], [9.634, 3.344, 5.395], [9.035, 6.769, 6.066], [1.346, 0.962, 8.257], [3.005, 4.744, 11.11], [4.846, 1.425, 14.814], [6.416, 5.857, 5.686], [0.66, 9.213, 10.039], [2.049, 9.017, 6.106], [7.331, 1.254, 8.904], [10.226, 0.905, 8.288], [7.171, 6.635, 9.683], [4.352, 7.884, 7.558], [3.193, 3.701, 6.214], [0.656, 6.763, 9.034], [9.15, 4.348, 11.444], [0.735, 9.336, 5.249], [2.976, 8.261, 9.704], [5.73, 2.728, 10.182], [9.304, 1.963, 7.454], [4.94, 3.0, 14.436], [8.743, 6.346, 7.639], [9.842, 10.011, 7.561], [2.707, 5.88, 12.202], [4.4, 3.028, 5.301], [7.971, 9.242, 9.83], [3.531, 5.275, 6.695], [5.692, 3.158, 12.985], [4.647, 4.708, 11.119], [7.236, 1.981, 5.55], [2.794, 10.474, 6.214], [9.833, 9.723, 5.961], [7.792, 6.409, 5.111], [0.183, 10.392, 10.974], [1.228, 1.046, 11.359], [3.943, 6.858, 6.322], [9.646, 0.746, 9.876], [7.516, 4.09, 8.734], [1.311, 2.274, 13.69], [2.828, 7.73, 5.508], [3.059, 2.506, 7.337], [2.815, 0.906, 7.566], [7.408, 0.745, 11.565], [7.25, 7.771, 17.999], [2.367, 1.986, 15.736], [-0.106, 2.411, 17.897], [9.09, 7.867, 20.083], [0.309, 5.444, 23.328], [5.664, 5.156, 19.821], [8.6, 9.233, 18.72], [8.98, 3.925, 18.05], [2.06, 8.108, 22.224], [7.308, 5.445, 23.328], [9.834, 4.707, 16.531], [9.147, 0.33, 19.751], [7.309, 6.697, 21.745], [5.505, 2.316, 20.069], [9.058, 8.108, 22.226], [3.998, 10.232, 18.603], [7.306, 3.973, 21.941], [5.555, 2.857, 22.23], [0.307, 9.223, 21.941], [9.057, 4.297, 23.756], [7.31, 0.192, 23.334], [7.306, 1.446, 21.753], [5.572, 7.76, 20.011], [0.308, 0.191, 23.335], [5.563, 9.545, 23.756], [2.058, 4.295, 23.758], [3.654, 1.462, 19.613], [7.245, 5.136, 17.797], [7.311, 9.226, 21.937], [6.794, 10.274, 18.824], [7.387, 1.525, 19.647], [3.363, 3.442, 14.15], [5.553, 1.489, 23.707], [1.609, 0.188, 19.127], [2.056, 6.737, 23.696], [0.492, 6.519, 19.662], [5.558, 6.74, 23.698], [3.807, 5.444, 23.326], [5.617, 3.891, 17.72], [3.805, 3.971, 21.938], [9.056, 9.543, 23.759], [9.06, 1.487, 23.707], [2.071, 8.914, 18.2], [4.121, 5.107, 17.848], [3.875, 0.622, 16.473], [2.055, 1.485, 23.709], [7.261, 6.334, 19.551], [5.555, 4.299, 23.752], [5.453, 8.845, 18.12], [7.364, 2.556, 17.93], [1.989, 7.99, 20.118], [2.056, 2.854, 22.233], [0.308, 6.696, 21.743], [3.808, 6.697, 21.743], [2.06, 9.542, 23.754], [3.737, 7.678, 18.058], [9.06, 6.738, 23.7], [8.99, 2.813, 20.103], [2.05, 5.368, 19.572], [0.308, 1.444, 21.751], [9.662, 9.401, 17.181], [0.789, 7.36, 17.852], [9.056, 2.856, 22.232], [3.892, 6.223, 19.556], [3.805, 1.445, 21.751], [5.561, 8.108, 22.224], [9.244, 5.43, 19.405], [3.81, 0.192, 23.334], [3.813, 9.224, 21.94], [5.26, 9.644, 16.306], [0.299, 1.575, 19.619], [0.308, 3.971, 21.941], [9.045, 7.05, 15.798], [9.265, 9.172, 13.226], [9.268, 5.583, 12.481], [5.564, 3.818, 15.672], [1.981, 5.078, 16.362], [10.329, 0.881, 15.694], [2.32, 9.877, 16.442], [9.91, 6.792, 12.462], [7.539, 4.08, 11.422], [2.394, 2.537, 14.521], [2.076, 2.581, 20.105], [9.264, 7.793, 13.114], [4.221, 2.196, 17.79], [0.648, 6.933, 11.918], [1.319, 6.358, 14.132], [6.095, 9.922, 13.447], [8.652, 9.714, 14.264], [1.584, 6.39, 12.839]]}, "run_times": ["melt and quench of 2 cells with the learned potential PET-MAD, 64 runs (162 atoms): 3,363 to 5,382 s each on 4 vCPUs (AMD EPYC).", "r²SCAN relaxation, 128 runs (162 atoms): 277 to 1,927 s each on 16 vCPUs (AMD EPYC, Intel Xeon).", "HSE06 single point, 4 runs (162 atoms): 402 to 919 s each on 16 vCPUs (AMD EPYC, Intel Xeon)."]}